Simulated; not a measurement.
{"formula": "Sr6YSc(BO3)6", "space_group": "R-3", "property": "lattice thermal conductivity", "of": {"temperature_K": 300}, "method": {"name": "the phonons' Boltzmann equation with three-phonon, four-phonon and isotope scattering, and wave-like tunnelling between branches, on forces from r²SCAN", "program": "The DFT code, phono3py 4.13 and FourPhonon 1.3, with our own scripts for the force constants", "known_error": "In our test of r²SCAN near 300 K on 44 crystals that are bonded in three dimensions, it lay typically 13% above single crystals' measured values and 50% above polycrystals', and one in ten was off by a factor of 2."}, "notes": ["The conductivity is a mean over directions, for the perfect lattice as it is at 0 K, whether or not that survives to this temperature.", "The force constants were fitted to the forces in 48 randomly displaced supercells, with Born charges found by perturbation theory with r²SCAN.", "The strongest bonds set the cubic forces' share, which says little of a loosely held atom.", "The carriers' medians are weighted by the heat that each mode carries, and that of the free path needn't be the product of the other two. These medians follow whichever modes still carry the heat, so more scattering can raise them.", "Branches are counted from the lowest at each wavevector.", "The phonons' mesh has 135 wavevectors, and a listed mode's share of the heat is that of all its equivalent wavevectors together. The modes nearest Γ also stand for the longer waves that the mesh misses, so their shares, and those of the lowest frequencies, depend on the mesh. The four-phonon rates are sampled at random, so the lifetime and share of a mode that is scattered mostly that way can be far off.", "Tunnelling between branches is in the conductivity, and is left out of the shares of the heat and of the medians.", "The grains' walls are taken to scatter every phonon. The values by axis within one grain have the bulk crystal's tunnelling.", "An element's sites are numbered in the order in which the structure lists them.", "Wavevectors q are in the reciprocal axes of the conventional cell.", "The remaining notes are on the crystal's structure and ground state.", "The gap in r²SCAN is typically 20 to 30% too narrow, by our tests."], "structure": {"cell": {"a": 12.253, "c": 9.268}, "sites": [["Sr", "18f", 0.0428, 0.4697, 0.3093], ["Y", "3a", 0, 0, 0], ["Sc", "3b", 0, 0, 0.5], ["B", "18f", 0.0574, 0.1968, 0.2385], ["O", "18f", 0.0022, 0.2626, 0.1901], ["O", "18f", 0.0381, 0.8739, 0.147], ["O", "18f", 0.0499, 0.1641, 0.3829]], "relaxed_in": "r²SCAN", "starting_structure": "a measured one from the Crystallography Open Database"}, "values": {"conductivity_W_per_m_K": 1.6, "conductivity_by_axis_W_per_m_K": {"a": 1.6, "b": 1.6, "c": 1.8}, "isotopically_pure_conductivity_W_per_m_K": 1.6, "conductivity_in_100_nm_grains_W_per_m_K": 1.4, "conductivity_by_axis_within_one_100_nm_grain_W_per_m_K": {"a": 1.4, "b": 1.4, "c": 1.5}, "frequency_below_which_heat_is_carried_in_100_nm_grains_cm-1": {"50%": 56, "90%": 221}, "percent_of_heat_by_the_lowest_three_branches_in_100_nm_grains": 72, "lattice_thermal_diffusivity_mm2_per_s": 0.73, "isochoric_heat_capacity_MJ_per_m3_K": 2.25, "heat_carriers": {"median_free_path_nm": 13, "median_speed_km_per_s": 2.9, "median_lifetime_ps": 3.9, "percent_of_heat_capacity_that_carries_half_the_heat": 0.54}, "frequency_below_which_heat_is_carried_cm-1": {"50%": 53, "90%": 195}, "percent_of_heat_by_frequency_cm-1": {"0 to 50": 46, "50 to 100": 33, "100 to 150": 7, "150 to 200": 3, "200 to 250": 3, "250 to 300": 2, "over 300": 4}, "percent_of_heat_by_branch": {"1": 32, "2": 32, "3": 13, "4": 1, "5": 1, "6": 1, "7 to 96": 21}, "modes_that_carry_the_most_heat": [{"branch": 1, "at": "q = (1/3, 0, 0)", "equivalent_wavevectors": 6, "frequency_cm-1": 31, "speed_km_per_s": 2.9, "lifetime_ps": 12, "percent_of_heat": 7.8}, {"branch": 2, "at": "q = (1/3, 0, 0)", "equivalent_wavevectors": 6, "frequency_cm-1": 37, "speed_km_per_s": 3.4, "lifetime_ps": 8.4, "percent_of_heat": 7.4}, {"branch": 2, "at": "q = (0, 1/3, 1/5)", "equivalent_wavevectors": 6, "frequency_cm-1": 42, "speed_km_per_s": 3.0, "lifetime_ps": 11, "percent_of_heat": 6.0}, {"branch": 3, "at": "q = (1/3, 0, 0)", "equivalent_wavevectors": 6, "frequency_cm-1": 55, "speed_km_per_s": 4.5, "lifetime_ps": 3.8, "percent_of_heat": 5.8}, {"branch": 1, "at": "q = (0, 1/3, 1/5)", "equivalent_wavevectors": 6, "frequency_cm-1": 38, "speed_km_per_s": 3.0, "lifetime_ps": 10, "percent_of_heat": 5.4}, {"branch": 2, "at": "q = (1/3, 0, 1/5)", "equivalent_wavevectors": 6, "frequency_cm-1": 43, "speed_km_per_s": 3.1, "lifetime_ps": 8.8, "percent_of_heat": 5.0}, {"branch": 1, "at": "q = (1/3, 0, 1/5)", "equivalent_wavevectors": 6, "frequency_cm-1": 41, "speed_km_per_s": 3.2, "lifetime_ps": 6.5, "percent_of_heat": 4.1}, {"branch": 2, "at": "q = (0, 0, 1/5)", "equivalent_wavevectors": 2, "frequency_cm-1": 24, "speed_km_per_s": 3.3, "lifetime_ps": 18, "percent_of_heat": 3.2}], "heat_capacity_weighted_anharmonic_linewidth_percent_of_frequency": 3.1, "cubic_forces_at_classical_thermal_displacements_percent_of_harmonic": 14, "four_phonon_percent_of_heat_carrying_phonons_scattering": 15, "tunnelling_percent_of_conductivity": 26}, "ground_state": {"method": "r²SCAN", "program": "dft", "energy_above_hull_meV_per_atom": 0, "magnetic_order": "none"}, "notes_on_the_results": {"notes": ["The conductivity would be 15% higher without four-phonon scattering, and unchanged in the relaxation-time approximation.", "Our own correction for the longest sound waves, which phono3py's mesh samples poorly, gives 15% of the conductivity.", "Tunnelling isn't calculated again for the mean values without four-phonon scattering, with one isotope of each element and in grains, but is held at 0.42 W/(m K).", "By the fitted force constants, the lowest optical mode at Γ is 85 cm⁻¹, moving the atoms mostly perpendicular to c, with 72% of its kinetic energy on Sr and 26% on O (18% on O1); and the lowest mode of the waves that double the cell, at q = (1/2, 0, 1/2), is 63 cm⁻¹, with 71% of its kinetic energy on Sr and 20% on O (10% on O3).", "A separate calculation of its harmonic spectrum, by frozen waves, found no imaginary mode at its own wavevectors."]}, "run_times": {"this_property": ["Drawing of randomly displaced supercells: 4 s on 4 vCPUs (AMD EPYC).", "r²SCAN single point, 50 runs: from 10 s (96 atoms, 4 k-points) to 62 s (160 atoms, 2×2×2 k-mesh) on 16 vCPUs, summing to 18 min.", "r²SCAN single point, 2 runs (96 atoms, 2 k-points): 22 to 24 s each on 4 vCPUs (AMD EPYC).", "r²SCAN DFPT permittivity and Born charges with their ground state (32 atoms, 3×3×3 k-mesh, further k-points of its own for the field's response): 16 s on 16 vCPUs (AMD EPYC).", "phono3py and FourPhonon, phonon Boltzmann transport with three-phonon scattering and randomly sampled four-phonon processes, after a fit of force constants to given forces (32 atoms, 135 three-phonon q-points): 4.6 min on 16 vCPUs (AMD EPYC).", "Together these used 6.2 vCPU-hours."]}}